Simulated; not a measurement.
{"formula": "Ho2Si4CN6", "space_group": "P2_1/c", "property": "point defect", "of": {"defect": "Al on Si's site", "site": ["Si", "4e", 0.1786, 0.2269, 0.6589]}, "method": {"name": "HSE06 supercell at one k-point, with the atoms held where r²SCAN left them after a search in PBEsol, and corrected for its size", "program": "VASP 6.6.1, with our DFT code for the band gap and the permittivities, and pydefect 0.10.1 for the correction", "known_error": "Only two deep acceptors' levels were checked, which were 0.06 and 0.13 eV deeper than measured; it binds localised holes less deeply than our study in r²SCAN, by up to 2 eV in the widest gaps."}, "notes": ["Only the nearest neighbours are listed, so longer bonds may be left out.", "The remaining notes are on the crystal's structure and ground state.", "Ho is calculated as trivalent, with its 4f electrons held in the core, so their moment and levels are left out. Its PAW file is pslibrary's, regenerated with an added f projector that was set by agreement with VASP.", "The gap in r²SCAN is usually too narrow, but the 4f levels that are left out, above all Pr's and Tb's, can really lie inside a wide gap, and make the real one narrower still."], "caution": "Some of these results are doubtful; see the notes after them.", "structure": {"cell": {"a": 5.901, "b": 9.9, "c": 11.839, "beta": 119.6}, "sites": [["Ho", "4e", 0.1552, 0.0877, 0.4175], ["Ho", "4e", 0.1707, 0.0669, 0.9057], ["Si", "4e", 0.1786, 0.2269, 0.6589], ["Si", "4e", 0.2974, 0.7046, 0.8234], ["Si", "4e", 0.3354, 0.7124, 0.5792], ["Si", "4e", 0.4957, 0.521, 0.2502], ["C", "4e", 0.475, 0.7089, 0.247], ["N", "4e", 0.0056, 0.2099, 0.0014], ["N", "4e", 0.021, 0.2388, 0.2466], ["N", "4e", 0.2023, 0.0532, 0.6362], ["N", "4e", 0.2561, 0.5348, 0.7769], ["N", "4e", 0.4409, 0.5445, 0.6009], ["N", "4e", 0.4598, 0.7126, 0.9902]], "relaxed_in": "r²SCAN", "starting_structure": "a calculated one from the Materials Project"}, "values": {"host_band_gap_eV": 4.42, "stable_charges": [0, -1], "further_charges_may_be_stable": true, "transition_levels": [{"charges": "0/-1", "above_valence_band_eV": 0.37, "below_conduction_band_eV": 4.05}]}, "ground_state": {"method": "r²SCAN", "program": "our DFT code", "energy_above_hull_meV_per_atom": 0, "magnetic_order_without_4f_moments": "none"}, "notes_on_the_results": {"notes": ["Charges from +1 to −1 were calculated, in a supercell of 104 atoms whose images lie 11.5 Å apart. There, at one mean-value k-point, away from Γ, VASP relaxed eleven defect structures with PBEsol, and then, with r²SCAN, the best at each charge that the defect held. A relaxation stops, often at its first step in the second functional, once it is predicted to gain under 4 meV more in the first or 8 meV in the second, and that gain is counted. One that runs out of steps may have up to 50 meV left. The size correction (after Kumagai and Oba) uses a static permittivity of 14.0 to 18.9 by axis. Of three sites it is on the one that is lowest at a charge of −1, by 0.21 and 0.28 eV in PBEsol. Its other charges were started only there, and on another site its levels may differ. Of the four sites that Si has, only three were calculated.", "VASP then ran HSE06 on three of the defect's structures and on the perfect cell, with the atoms held. Those are the states that were stable in r²SCAN or might become so, and the hybrid hasn't tested any other charge. The valence-band top is the perfect cell's highest level, moved by r²SCAN's step from its k-point to the true top, and the gap of 4.4 eV is HSE06's by our DFT code. The 4f electrons of Ho are held in the core, so any band edge, level or trapping that they would bring is left out.", "As the Fermi level rises through the gap, the defect's charge goes from 0 to −1. (0/−1) lies 0.37 eV above the valence-band top and 4.05 eV below the conduction-band bottom. No positive state was found to be stable in the gap (but no starting structure put a second hole into the first one's distortion).", "Counting from the valence-band top, the study from r²SCAN's energies, in the same gap, has (0/−1) at 0.55 eV. That study's energy at a charge of 0 isn't plain r²SCAN's, whose self-interaction tends to spread a carrier. The trapped hole's energy is taken from its orbital, as calculated in the same structure without that carrier.", "At a charge of −1, it has 3 N at 1.84 to 1.88 Å and 1 C at 2.01 Å, where Si had 3 N at 1.74 Å and 1 C at 1.89 Å. At a charge of 0, with one unpaired electron and 52% of the atoms' spin on one C and one N, it has 3 N at 1.82 to 1.86 Å and 1 C at 2.09 Å, where Si had 3 N at 1.74 Å and 1 C at 1.89 Å.", "With self-interaction taken out, the study in r²SCAN traps a hole 0.55 eV from the valence-band top, at a charge of 0. Methods can differ by half an eV or more on such a carrier, even on one structure.", "HSE06 often makes so wide a gap too narrow, by a few tenths of an eV or, in the widest, by over 2 eV, so levels may lie further from one edge or both than is given, and one just inside the true gap may be missed."]}, "run_times": {"this_property": ["Our DFT code, r²SCAN single point (52 atoms, 16 k-points): 12 s on 16 vCPUs (Intel Xeon).", "Our DFT code, HSE06 single point with band energies (52 atoms, 8 k-points, bands at 2 k-points): 5.1 min on 16 vCPUs (Intel Xeon).", "Our DFT code, r²SCAN single point with band energies (52 atoms, 45 k-points, bands at 4 k-points): 22 s on 16 vCPUs (Intel Xeon).", "Our DFT code, r²SCAN DFPT Γ-point phonons, permittivity and Born charges with their ground state (52 atoms, 16 k-points, 72-point k-mesh for the field's response in a reduced basis): 91 min on 16 vCPUs (Intel Xeon).", "pydefect, finite-size charge corrections, 18 runs: 1 to 5 s each on 4 vCPUs (AMD EPYC), summing to 47 s.", "Its runs, timed or not, include those on the perfect crystal, and the semilocal search for the defect's structures."]}}